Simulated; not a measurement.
{"formula": "Ti3GeCN", "space_group": "P-3m1", "property": "orbital make-up of the electronic states", "method": {"name": "r²SCAN, with Löwdin's projections of the states", "program": "our DFT code", "known_error": "In our tests on 61 crystals, our DFT code and VASP agreed within 0.05 eV on a centre and 1 point on a share nine times in ten, but another choice of orbitals often changes a share by 10 to 60% of itself, and typically moves a centre by 0.1 eV, or by 0.3 for an early metal's d and 0.7 for a metal's p."}, "notes": ["Our DFT code projects the states on free atoms' orbitals, made orthogonal by Löwdin's method, and our own script averages over energy, so counts and shares are approximate.", "A shell's centre is the mean energy of the middle 80% of its filled states, over all its element's atoms, and its marks are the means around their 10% and 90% points. Its count includes its share of the bonds, so a formally empty shell has one too.", "What a shell has below the lowest energy that is counted, as in the 2s bands of N, O and F, is left out, so its count can be short.", "Energies are from the Fermi level, and states are counted down to −12 eV, or −17 for Ge 4s. A shell may have gaps between its marks, so its centre is a mean and needn't be a level. Weight in a distant band can pull a mark far out, and the centre too.", "Densities of states are of both spins, and are converged to about 5%, except beside narrow peaks and in dips. Those at the Fermi level are averaged over about 0.1 eV, so beside a steep edge they take in its tail.", "The rest of the states lies in shells that aren't named, such as most elements' outer s, or in no orbital, as between the atoms. Most metals' empty p shells aren't projected on, so their neighbours' counts and shares take in part of that weight."], "structure": {"cell": {"a": 3.048, "c": 17.794}, "sites": [["Ti", "1a", 0, 0, 0], ["Ti", "1b", 0, 0, 0.5], ["Ti", "2d", "1/3", "2/3", 0.1325], ["Ti", "2d", "1/3", "2/3", 0.3657], ["Ge", "2c", 0, 0, 0.2485], ["C", "2d", "1/3", "2/3", 0.5723], ["N", "2d", "1/3", "2/3", 0.9314]], "relaxed_in": "r²SCAN", "starting_structure": "a calculated one from the Open Quantum Materials Database"}, "values": {"filled_shells": {"Ti 3d": {"electrons_per_atom": 2.7, "centre_eV": -3.07, "lower_mark_eV": -7.0, "upper_mark_eV": -0.4}, "Ge 4s": {"electrons_per_atom": 1.5, "centre_eV": -8.92, "lower_mark_eV": -11.4, "upper_mark_eV": -4.8}, "Ge 4p": {"electrons_per_atom": 2.9, "centre_eV": -3.46, "lower_mark_eV": -7.7, "upper_mark_eV": -1.6}, "C 2p": {"electrons_per_atom": 3.3, "centre_eV": -3.56, "lower_mark_eV": -5.2, "upper_mark_eV": -2.3}, "N 2p": {"electrons_per_atom": 4.2, "centre_eV": -5.55, "lower_mark_eV": -6.9, "upper_mark_eV": -4.2}}, "states_at_the_fermi_level_per_eV_per_atom": 0.34, "mean_states_per_eV_per_atom_in_ranges_from_the_fermi_level": {"−1.5 to 0 eV": 0.29, "−0.3 to 0 eV": 0.45, "0 to 0.3 eV": 0.33, "0 to 1.5 eV": 0.61}, "shares_at_the_fermi_level_percent": {"Ti 3d": 81, "Ge 4p": 7, "N 2p": 7, "C 2p": 2, "Ge 4s": 1, "the rest": 3}, "states_at_the_fermi_level_per_eV_per_atom_of_its_element": {"Ti 3d": 0.55, "Ge 4s": 0.012, "Ge 4p": 0.15, "C 2p": 0.032, "N 2p": 0.13}}, "ground_state": {"method": "r²SCAN", "program": "our DFT code", "energy_above_hull_meV_per_atom": 19, "magnetic_order": "none"}, "notes_on_the_results": {"notes": ["Within 1.5 eV of the Fermi level the density of states, per eV and atom and averaged over about 0.1 eV, is highest (0.91) at +1.30 eV. Within 1.5 eV of the Fermi level it is lowest (0.19) at −0.95 eV."]}, "run_times": {"this_property": ["Our DFT code, r²SCAN single point with density of states (12 atoms, 507 k-points, 2,500-point k-mesh for the density of states): 19 s on 16 vCPUs (AMD EPYC)."]}}